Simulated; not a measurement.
{"title": "Diffusion of Pd through Os, by vacancies", "series": ["Guests in Os, on the host's site", "Pd in elemental metals, on the host's site"], "method": "Plane-wave PAW DFT in our DFT code, in a neutral periodic cell of the ideal crystal, of fixed size, at 0 K, with no zero-point energy or spin–orbit coupling. The learned potential PET-OMat-S 1.0 proposed starting structures, and gives none of the values. r²SCAN relaxed them with quicker settings: a 3×3×2 k-mesh, a smearing of 0.2 eV, coarser grids, larger cores for a host's late metals, and plane waves that fade out around 390 eV. r²SCAN's energies are single points at those structures, on a 6×6×5 mesh (interpolated from a coarser one) with that cutoff at 570 eV and a search for lower electronic and magnetic states, and are extrapolated from a smearing of 0.1 eV to none. PBEsol, RPBE and optB86b-vdW gave single points on the coarse mesh, with spin only where r²SCAN has moments and with those structures stretched to each one's own lattice, and take r²SCAN's correction for the mesh.", "search": "The potential found 7 forms and tried 34 paths between them. r²SCAN then made 8 relaxations, screened the saddles that could matter by single points, and made 12 climbing-image elastic bands, from bent starts. No saddle's vibrations were calculated. The search allows one vacancy, within 4.9 Å of the guest, and at most one host atom on a wrong site, so it leaves out clusters of vacancies. This is diffusion through the perfect lattice, while in a real film grain boundaries are often much faster.", "definitions": "The migration barrier is the highest saddle of the lowest path found on which the guest can travel without end, over the defect's lowest form. The pair has to travel as a whole, so the vacancy must also get round the guest, or leave it and come back. A binding energy is positive where the two attract. The activation energies are the highest saddle over the lone guest on its site, with and without the cost of making the vacancy, and hold at low temperature while few guests are paired. But where a vacancy costs less than the binding energy, most guests on these sites are paired in equilibrium, so the one with equilibrium vacancies counts from the pair, and equals the migration barrier. Clusters aren't allowed for. A guest that prefers another sort of site has to pay that difference too. A removed host atom joins the host. A relaxation volume is by how much the defect would swell the crystal at a fixed shape (which the bulk modulus also assumes), and directions are on the conventional cell's three axes.", "known_errors": "Against measurements, the main method's activation energies were 7% off on average (0.23 eV, and at worst 32% too low, for Pt in Pt) for self-diffusion in 9 metals, and 6% off on average (0.22 eV, and at worst 17% too high, for Al in Zr) for 14 solutes in Ni, W, Ti and Zr. Differences between guests in one host were off by 0.28 eV, which is 74% of their mean size, and 10 of the 11 over 0.3 eV had the right sign. That misses our mark for the differences. The barrier wasn't checked apart from the other terms. In tests, a final mesh 1.6 times as dense moved 9 barriers by 0.01 eV on average (0.4% of their size, and 0.03 eV at most), and 21 vacancies' formation energies by 0.03 eV on average (1.4% of their size, and 0.13 eV at most). Cells of twice the size moved 14 barriers by 0.09 eV on average (3.0% of their size, and 0.39 eV at most), and 12 vacancies' formation energies by 0.07 eV on average (2.3% of their size, and 0.29 eV at most). VASP in our DFT code's place moved 7 barriers by 0.01 eV on average (0.3% of their size, and 0.02 eV at most), and 4 vacancies' formation energies by 0.01 eV on average (0.3% of their size, and 0.02 eV at most). The search can miss a lower path or form. Of 53 routes that a test searched again, twice as hard and with other potentials, 4 ended with a saddle or a resting form over 0.1 eV lower, and 2 with one that much higher, by up to 23% of the barrier. Binding energies are less sure in proportion. The denser mesh moved 7 of them by 0.03 eV on average (9% of their size, and 0.06 eV at most), and the larger cells moved 10 by 0.04 eV (10%, and 0.14 eV at most).", "host": {"name": "Os", "structure": "hexagonal close-packed", "space_group": "P6_3/mmc (194)", "r²SCAN lattice constants, Å": [2.738, 2.738, 4.318], "r²SCAN bulk modulus, GPa": 427, "supercell": "96 sites, at least 10.95 Å from their images"}, "values": {"migration barrier, eV": {"r²SCAN": 3.19, "PBEsol": 3.24, "RPBE": 2.97, "optB86b-vdW": 3.06}, "vacancy's formation energy, eV": {"r²SCAN": 3.27, "PBEsol": 3.48, "RPBE": 3.08, "optB86b-vdW": 3.31}, "activation energy with equilibrium vacancies, eV": {"r²SCAN": 6.07, "PBEsol": 6.35, "RPBE": 5.67, "optB86b-vdW": 6.01}, "binding energy of the lowest pair, eV": {"r²SCAN": 0.39, "PBEsol": 0.38, "RPBE": 0.37, "optB86b-vdW": 0.35}, "activation energy at a fixed concentration of vacancies, eV": {"r²SCAN": 2.8, "PBEsol": 2.87, "RPBE": 2.6, "optB86b-vdW": 2.71}, "r²SCAN binding energy of a pair 4.71 Å apart, partly with the quicker settings, eV": 0.05, "the path's highest hop that moves the guest": {"in which": "the guest moves 2.64 Å", "its top over the lowest pair, eV": {"r²SCAN": 2.15, "PBEsol": 2.23, "RPBE": 2.01, "optB86b-vdW": 2.09}}, "directions": "That barrier is for travel within the (0 0 1) plane or any equivalent. A vacancy that goes further than 4.9 Å from the guest wasn't tried, and might open more directions at that barrier.", "migration barrier in all three dimensions (an upper bound), eV": {"r²SCAN": 3.36, "PBEsol": 3.42, "RPBE": 3.14, "optB86b-vdW": 3.22}, "agreement": "r²SCAN, PBEsol, RPBE and optB86b-vdW put the migration barrier from 2.97 to 3.24 eV, a spread of 8% of r²SCAN's value."}, "rates": {"about": "Each is log₁₀ of a rate in s⁻¹, as ν exp(−E/kT) with that functional's energy. ν is 3.3 THz, the frequency in a sine-shaped well of the limiting hop's r²SCAN height, length and mass. That leaves out the entropy and the number of equivalent hops, which can add two or more decades, and an error of 0.1 eV is 0.75 decades at 400 °C.", "one pair's passages over the highest saddle": {"100 °C": {"r²SCAN": -30.6, "PBEsol": -31.3, "RPBE": -27.6, "optB86b-vdW": -28.8}, "400 °C": {"r²SCAN": -11.4, "PBEsol": -11.8, "RPBE": -9.7, "optB86b-vdW": -10.4}, "800 °C": {"r²SCAN": -2.5, "PBEsol": -2.7, "RPBE": -1.4, "optB86b-vdW": -1.9}}, "one guest atom's, with equilibrium vacancies": {"100 °C": {"r²SCAN": -69.5, "PBEsol": -73.2, "RPBE": -64.1, "optB86b-vdW": -68.7}, "400 °C": {"r²SCAN": -33.0, "PBEsol": -35.0, "RPBE": -30.0, "optB86b-vdW": -32.5}, "800 °C": {"r²SCAN": -16.0, "PBEsol": -17.3, "RPBE": -14.1, "optB86b-vdW": -15.7}}}, "the lowest form, in r²SCAN": {"form": "The guest is on a site of Os, 0.05 Å from its centre. Empty site: Os (2.7 Å from the guest).", "guest's nearest atoms' distances, Å": {"Os": [2.69, 2.69, 2.69, 2.69, 2.71, 2.71, 2.72, 2.74, 2.77, 2.77, 2.84]}, "guest's Bader charge, e": -0.19, "guest's Bader volume, Å³": 14.2, "guest's moment, μB": 0.0, "relaxation volume, Å³": -3.5, "atoms around the guest (x y z from it, Å)": "Os 1.35 -0.78 2.19; Os 1.35 -0.78 -2.19; Os -0.04 1.59 2.17; Os -0.04 1.59 -2.17; Os -1.42 -0.78 2.17; Os -1.42 -0.78 -2.17; Os 1.33 -2.37 0.00; Os 1.32 2.39 0.00; Os -1.43 -2.37 0.00; Os -1.42 2.38 0.00; Os -2.84 0.01 0.00"}, "the highest saddle, in r²SCAN": {"on a hop in which": "an atom of Os moves 2.7 Å", "that atom's nearest atoms' distances, Å": {"Os": [2.42, 2.46, 2.46, 2.57, 2.83, 2.83, 2.85, 2.85]}, "guest's nearest atoms' distances, Å": {"Os": [2.69, 2.69, 2.71, 2.71, 2.72, 2.72, 2.73, 2.74, 2.77, 2.77, 2.79]}, "guest's Bader charge, e": -0.18, "guest's Bader volume, Å³": 14.0, "guest's moment, μB": 0.0, "relaxation volume, Å³": -0.1, "atoms around the guest (x y z from it, Å)": "Os 1.33 -0.79 2.20; Os 1.33 -0.79 -2.20; Os -0.07 1.60 2.18; Os -0.07 1.60 -2.18; Os -1.43 -0.77 2.19; Os -1.43 -0.77 -2.19; Os 1.30 -2.40 0.00; Os 1.28 2.42 0.00; Os -1.44 -2.37 0.00; Os -2.77 0.01 0.00; Os -1.45 2.38 0.00"}, "path": {"about": "Energies here are r²SCAN's with the quicker settings, over form A, which is the lowest with the final ones. These hops can be repeated without end, and each round advances the guest by 2.37 Å along [1 -1 0] on average.", "forms": {"A": {"energy, eV": 0.0, "form": "The guest is on a site of Os, 0.05 Å from its centre. Empty site: Os (2.7 Å from the guest)."}, "B": {"energy, eV": 0.31, "form": "The guest is on a site of Os, 0.0 Å from its centre. Empty site: Os (4.7 Å from the guest)."}}, "hops": [{"from": "A", "to": "B", "in which": "an atom of Os moves 2.7 Å", "top, eV": 3.21}, {"from": "B", "to": "A", "in which": "an atom of Os moves 2.7 Å", "top, eV": 3.21}, {"from": "A", "to": "A", "in which": "an atom of Os moves 2.74 Å", "top, eV": 3.03}, {"from": "A", "to": "A", "in which": "the guest moves 2.64 Å", "top, eV": 2.14}]}, "run_times": ["r²SCAN relaxation of the perfect supercell, in our DFT code (96 atoms): 90 s on 16 vCPUs (AMD EPYC).", "r²SCAN single points at the full cutoff, on the fine mesh with a search for lower electronic states, and on the coarse mesh, in our DFT code, 2 runs (95 to 96 atoms): 1,422 to 1,762 s each on 16 vCPUs (AMD EPYC).", "single points in PBEsol, RPBE, optB86b-vdW, in our DFT code, 2 runs (95 to 96 atoms): 238 to 382 s each on 8 vCPUs (AMD EPYC).", "relaxations of a reference crystal or molecule in each functional, in our DFT code, 4 runs (1 to 2 atoms): 6 to 20 s each on 8 vCPUs (AMD EPYC, Intel Xeon 6975P-C).", "a search for forms and paths with the learned potential PET-OMat-S 1.0, which only proposes structures (95 atoms): 168 s on 8 vCPUs (AMD EPYC).", "a stretch of the search for the lowest path, which is many r²SCAN relaxations and elastic bands, in our DFT code (95 atoms): 204 s on one H100.", "r²SCAN single points at the full cutoff, on the fine mesh with a search for lower electronic states, and on the coarse mesh, in our DFT code, 9 runs (95 to 96 atoms): 42 to 69 s each on one H100.", "single points in PBEsol, RPBE, optB86b-vdW, in our DFT code, 2 runs (95 to 96 atoms): 14 to 119 s each on one H100.", "a search for single sites' forms with the learned potential PET-OMat-S 1.0, which only proposes structures, 2 runs (95 to 96 atoms): 42 to 122 s each on 4 vCPUs (AMD EPYC).", "r²SCAN relaxations of one site, in our DFT code, 2 runs (95 to 96 atoms): 135 to 150 s each on 8 vCPUs (AMD EPYC, AMD EPYC 9755)."]}